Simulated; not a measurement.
{"formula": "Ba2YCu3O7", "space_group": "Pmmm", "property": "the optical frequencies, with the atoms that move in each", "method": {"name": "lattice dynamics at Γ, starting from the crystal as relaxed in revPBE+D3", "program": "our DFT code", "run_in": "revPBE+D3", "as_run": ["Our DFT code calculated the vibrations at Γ by perturbation theory in revPBE+D3, for the relaxed crystal."], "in_general": "The harmonic frequencies at the zone centre of the primitive cell are calculated in the ground state's own method and magnetic order, for a metal or an insulator. They leave out the longitudinal shift, anharmonicity and the rest of the zone, so they can't show that a crystal is stable. Against 15 or more crystals' measurements, r²SCAN's and HSE06's highest frequency was typically 2 or 3% off, more if soft. Our DFT code gives the force constants, or VASP the forces on displaced atoms, from which our own scripts take them. The scripts impose the crystal's symmetry and the acoustic sum rule, and find the modes."}, "notes": ["Our DFT code calculated the vibrations at Γ by perturbation theory in revPBE+D3, for the relaxed crystal."], "structure": {"cell": {"a": 3.806, "b": 3.903, "c": 11.611}, "sites": [["Ba", "2q", 0, 0, 0.3188], ["Y", "1a", 0, 0, 0], ["Cu", "1h", 0.5, 0.5, 0.5], ["Cu", "2t", 0.5, 0.5, 0.1466], ["O", "1d", 0.5, 0, 0.5], ["O", "2r", 0, 0.5, 0.1206], ["O", "2s", 0.5, 0, 0.1225], ["O", "2t", 0.5, 0.5, 0.3382]], "relaxed_in": "revPBE+D3", "starting_structure": "a measured one from the Crystallography Open Database"}, "values": {"lowest_optical_vibration_at_Γ_in_cm⁻¹": 59, "highest_vibration_at_Γ_without_the_longitudinal_shift_in_cm⁻¹": 584}, "notes_on_the_results": {"notes": ["Optical vibrations at Γ in cm⁻¹, each with the element that has the largest share of its kinetic energy: 59 (82% Ba), 73 (31% Y), 74 (85% Ba), 75 (30% Y), 90 (95% O), 112 (44% Cu), 113 (77% Ba), 131 (66% Cu), 132 (67% Cu), 135 (68% Cu), 142 (76% Cu), 148 (47% Cu), 148 (54% Cu), 167 (53% Y), 172 (53% Y), 184 (54% Y), 200 (92% O), 211 (99% O), 224 (81% O), 255 (82% O), 281 (97% O), 314 (77% O), 327 (82% O), 331 (80% O), 341 (100% O), 342 (86% O), 347 (86% O), 367 (90% O), 397 (99% O), 455 (100% O), 474 (89% O), 516 (90% O), 520 (90% O), 529 (74% O), 579 (86% O), 584 (86% O).", "Each element's frequency in cm⁻¹, if one of its atoms moved in every primitive cell, all in step, with the other atoms held, as a root mean square over sites and directions: Ba 99, Y 162, Cu 229 and O 366. That leaves out the forces between an atom and its own copies, the nearest 3.8 Å away, so an atom that moved alone could be far faster. The root mean square of all the frequencies at Γ, with the three acoustic ones as zero, is 296 cm⁻¹."]}, "run_times": {"this_calculation": ["Our DFT code, revPBE+D3 DFPT Γ-point phonons with their ground state (13 atoms, 486 k-points): 4.5 min on 16 vCPUs (AMD EPYC)."]}}